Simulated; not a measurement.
{"film": "amorphous Ta₃N₅", "guest": "Y", "charge": "+3", "method": "Plane-wave PAW DFT in our DFT code, at Γ, in fixed periodic cells with one added atom of the guest. Many starts were proposed by a learned potential, and r²SCAN found every structure here, with a cutoff of 330 eV, coarse grids and a held total spin. Energies are single points at those structures, with a free spin and the program's search for lower electronic states, in r²SCAN, r²SCAN+rVV10 and PBEsol at 570 eV, and in HSE06 and DD-PBE0 at 510 eV. (The cutoffs are smooth, and the program's warnings quote their upper ends, 10% higher.) Another method may prefer another site, spin or path than r²SCAN's. DD-PBE0 is PBE0 with 1/ε∞ of exact exchange, here 0.11. A full shell with a wide gap was tested for a magnetic state only in r²SCAN. There is no spin–orbit coupling, and no thermal or zero-point term. A cell's highest filled and lowest empty Kohn–Sham levels are given where they lie at the guest, shifted for its images, which can put them outside the gap.", "cells": "The film is modelled by 5 periodic cells, with no surface, which were chosen from 8 for a low energy and a wide gap. They were quenched from the melt, with springs to keep hot anions from pairing: 3 by the learned potential NEP89, under 1 GPa, at a median of about 40 K/ps and 2 by the learned potential PET-MAD-S 1.6 at a median of about 300 K/ps. The learned potential PET-MAD-S 1.6 then annealed each briefly and kept whichever of 230 or more local disturbances lowered it, and r²SCAN+rVV10 relaxed it to zero stress. This record uses 2 of them.", "check_against_measurements": "This film and charge haven't been checked. In the method's main check, which it missed, singly charged ions' barriers in SiO₂ and As₂Se₃ were about a quarter too low. Six looser comparisons were from 56% too low to 31% too high, and four disputed or doubtful measurements were missed by factors of 2 to 9.", "known_errors": "Cells' barriers scatter by a median 21% of their mean. A missed chain leaves a barrier too high, and a missed site too low. Searched twice as hard from another seed, 11 barriers under 2.8 eV moved by a mean of 7% (37% at worst). Higher ones are usually too high: 11 moved by a mean of 12% (39% at worst), mostly downwards. The RPA, at r²SCAN's structures, differed from 113 full shells' barriers by a mean of 4%, and VASP's r²SCAN from 14 barriers by 1%. In cells four times as large, 9 barriers at charge +1 moved by a mean of 1.4%, and 3 other saddles weren't found again. Real films have rarer and deeper traps, and other defects, than a few small cells do.", "film_alone": {"atoms_in_a_cell": {"N": 70, "Ta": 42}, "density_g_per_cm3": 10.28, "r²SCAN_permittivity_at_Γ_as_a_median_of_three_cells": {"static": 42.15, "optical": 8.98}, "gap_at_Γ_eV": {"r²SCAN": 1.71, "r²SCAN+rVV10": 1.7, "PBEsol": 1.41, "HSE06": 2.33, "DD-PBE0": 2.14}}, "definitions": "A cell's barrier is the highest top on the lowest chain of hops found that takes the guest from its lowest site to a site at least 10 Å away, and counts from the lowest site. The search, in r²SCAN, pulled the guest from the low sites in many directions, ran elastic bands between some of them, converged the saddles that mattered, and relaxed to both sides of each. The other methods were run only at the first site and r²SCAN's one or two highest tops, so they can miss their own highest. It's that atom's own barrier, with no field and no other defect. The charge is the whole cell's, and the barrier has no correction for its images. The film's strain energy is that of its atoms as they stand, with the guest taken away, over the untouched film. Its lasting change compares the last site with the first, each emptied and relaxed. Two of the film's atoms count as bonded up to 0.33 Å over their covalent radii's sum, unless both are Si, Ge, B or P and they share two or more N, O or C neighbours. A bond is listed as broken or made only if their distance also changes by over 0.5 Å, and a metal's contacts with metals, Si or Ge aren't listed.", "this_charge's_mean_energy_over_the_stablest_at_mid-gap_eV": {"r²SCAN": 0.0, "HSE06": 0.0}, "mean_barrier_eV": {"r²SCAN": 4.76, "r²SCAN+rVV10": 4.78, "PBEsol": 4.27, "HSE06": 4.74, "DD-PBE0": 4.58}, "methods_spread_percent_of_r²SCAN's": 11, "methods_agree_on_the_cells'_order": true, "rates": {"about": "log₁₀ of the rate a second of such a move, from each method's mean barrier, with an assumed prefactor of 10¹³ a second, no field, and the film and the charge unchanged. An error of 0.2 eV is 1.5 powers of ten at 400 °C.", "100 °C": {"r²SCAN": -51.3, "r²SCAN+rVV10": -51.6, "PBEsol": -44.7, "HSE06": -51.0, "DD-PBE0": -48.9, "r²SCAN's_slowest_and_fastest_cells": [-56.9, -45.8]}, "400 °C": {"r²SCAN": -22.6, "r²SCAN+rVV10": -22.8, "PBEsol": -19.0, "HSE06": -22.5, "DD-PBE0": -21.3, "r²SCAN's_slowest_and_fastest_cells": [-25.8, -19.6]}}, "by_cell": {"cell 1": {"search": "10 paths that a learned potential proposed, 325 pulls and 14 bands met 122 sites and 49 converged saddles, in 17,845 force calls, of which the last 3,110 gained little or nothing.", "barrier_eV": {"r²SCAN": 5.18, "r²SCAN+rVV10": 5.21, "PBEsol": 4.57, "HSE06": 5.01, "DD-PBE0": 4.99}, "r²SCAN": {"lowest_site": {"film's_bonds_changed": "none", "neighbours_Å": "N 2.29, N 2.30, N 2.35, N 2.41, N 2.60, N 2.91", "guest's_Bader_charge_e": 2.15, "cell's_moment_μB": 0, "film's_strain_energy_eV": 1.73, "atoms_within_3.6_Å_of_the_guest_xyz": "N 1.81 -0.01 -1.40; N -0.33 -1.82 1.36; N -1.62 1.12 -1.28; N 1.19 2.04 0.48; N -2.14 0.33 1.44; N -2.29 -1.50 -1.00; Ta -3.05 0.15 -0.29; N 2.27 0.05 2.47; Ta -1.34 -1.10 2.94; Ta 2.57 1.97 -1.09"}, "highest_top": {"distance_from_the_lowest_site_Å": 9.2, "film's_bonds_changed_since_then": {"broken": {"Ta–N": 9}, "made": {"Ta–N": 13}}, "neighbours_Å": "N 2.17, N 2.21, N 2.25, N 2.39, N 2.54, N 2.90", "guest's_Bader_charge_e": 2.09, "cell's_moment_μB": 0, "film's_strain_energy_eV": 6.2, "atoms_within_3.6_Å_of_the_guest_xyz": "N 1.15 -1.82 -0.19; N -0.85 1.83 -0.89; N -0.03 -0.76 2.12; N -0.40 -0.82 -2.21; N 1.94 0.86 -1.38; N 0.63 1.98 2.03; Ta 0.27 1.59 -2.59; Ta -1.37 1.18 2.52; Ta 0.99 -2.50 1.65; Ta 0.61 -2.50 -1.96; Ta 3.05 -0.86 -0.68; N -2.65 -0.16 1.97; N 3.07 -1.05 1.37"}, "hops": [{"top_eV": 5.14, "neighbours_at_the_top_Å": "N 2.03, N 2.26, N 2.31, N 2.37, N 2.58, N 3.06", "next_site_eV": 2.47, "neighbours_there_Å": "N 2.33, N 2.39, N 2.43, N 2.46, N 2.46, N 2.47, N 2.53, N 3.01, N 3.08", "guest_moves_Å": 4.6, "film's_largest_move_Å": 1.1, "lesser_sites_passed": 2}, {"top_eV": 4.44, "neighbours_at_the_top_Å": "N 2.13, N 2.17, N 2.26, N 2.33, N 2.50", "next_site_eV": 2.26, "neighbours_there_Å": "N 2.19, N 2.34, N 2.38, N 2.39, N 2.44, N 2.56, N 2.76", "guest_moves_Å": 2.6, "film's_largest_move_Å": 1.6, "lesser_sites_passed": 3}, {"top_eV": 4.48, "neighbours_at_the_top_Å": "N 2.08, N 2.31, N 2.51, N 2.57, N 2.61, N 2.68, Ta 2.86, N 3.02, N 3.06", "next_site_eV": 2.25, "neighbours_there_Å": "N 2.22, N 2.27, N 2.36, N 2.45, N 2.49, N 2.60, N 2.92", "guest_moves_Å": 4.1, "film's_largest_move_Å": 1.7, "lesser_sites_passed": 3}, {"top_eV": 3.88, "neighbours_at_the_top_Å": "N 2.15, N 2.26, N 2.26, N 2.37, N 2.64, N 2.83, N 3.18", "next_site_eV": 3.55, "neighbours_there_Å": "N 2.18, N 2.24, N 2.25, N 2.32, N 2.66, N 2.77, N 2.90", "guest_moves_Å": 1.6, "film's_largest_move_Å": 1.1, "lesser_sites_passed": 2}, {"top_eV": 3.87, "neighbours_at_the_top_Å": "N 2.18, N 2.27, N 2.30, N 2.36, N 2.59, N 2.61, N 3.11", "next_site_eV": 3.38, "neighbours_there_Å": "N 2.16, N 2.29, N 2.33, N 2.37, N 2.44, N 2.58, N 3.21", "guest_moves_Å": 0.2, "film's_largest_move_Å": 0.9, "lesser_sites_passed": 1}, {"top_eV": 5.18, "neighbours_at_the_top_Å": "N 2.17, N 2.21, N 2.25, N 2.39, N 2.54, N 2.90", "next_site_eV": 1.52, "neighbours_there_Å": "N 2.26, N 2.36, N 2.45, N 2.48, N 2.50, N 2.70, N 2.95", "guest_moves_Å": 3.6, "film's_largest_move_Å": 0.8}], "film's_bonds_changed_at_the_end": {"broken": {"Ta–N": 8}, "made": {"Ta–N": 12}}, "lasting_change_in_the_film_eV": 1.77}}, "cell 2": {"search": "9 paths that a learned potential proposed, 345 pulls and 17 bands met 182 sites and 57 converged saddles, in 22,806 force calls, of which the last 4,844 gained little or nothing.", "barrier_eV": {"r²SCAN": 4.35, "r²SCAN+rVV10": 4.35, "PBEsol": 3.98, "HSE06": 4.48, "DD-PBE0": 4.17}, "r²SCAN": {"lowest_site": {"film's_bonds_changed": {"broken": {"Ta–N": 1}, "made": {"Ta–N": 5}}, "neighbours_Å": "N 2.21, N 2.46, N 2.48, N 2.50, N 2.52, N 2.66, N 3.02, N 3.21", "guest's_Bader_charge_e": 2.17, "cell's_moment_μB": 0, "film's_strain_energy_eV": 2.25, "atoms_within_3.6_Å_of_the_guest_xyz": "N 1.11 1.04 1.61; N 0.00 2.32 -0.83; N -2.35 0.21 -0.76; N -1.69 -0.72 1.69; N 2.05 -1.46 0.18; N -0.87 -2.32 -0.96; N 0.74 -1.25 2.65; Ta -2.53 -1.81 0.29; N -1.66 2.04 1.83; Ta 0.25 2.93 1.50; N 2.97 1.35 -0.51; Ta 3.09 0.62 1.34; Ta -0.52 2.22 -2.66; Ta 0.99 -3.21 -1.11"}, "highest_top": {"distance_from_the_lowest_site_Å": 4.7, "film's_bonds_changed_since_then": {"broken": {"Ta–N": 9}, "made": {"Ta–N": 8}}, "neighbours_Å": "N 2.15, N 2.18, N 2.41, N 2.43, N 2.59, N 2.64, N 3.00", "guest's_Bader_charge_e": 2.03, "cell's_moment_μB": 0, "film's_strain_energy_eV": 5.04, "atoms_within_3.6_Å_of_the_guest_xyz": "N 0.69 0.00 -2.03; N -1.26 -0.98 1.48; N 1.75 0.95 1.37; N -0.72 1.61 1.67; N 2.27 -1.25 0.14; N 0.14 2.40 -1.09; Ta 0.95 2.70 0.62; N -2.65 1.37 -0.34; Ta -2.69 0.55 1.32; Ta -0.07 0.12 3.11; Ta 2.19 -1.55 -1.71; N 0.29 -2.29 -2.36; Ta 1.73 1.63 -2.44; Ta 3.41 0.58 0.01; N -0.27 -3.47 0.46; Ta -0.61 -0.58 -3.46; Ta -2.10 -2.70 1.09"}, "hops": [{"top_eV": 3.97, "neighbours_at_the_top_Å": "N 2.18, N 2.23, N 2.27, N 2.35, N 2.40, N 2.58, N 3.00", "next_site_eV": 3.48, "neighbours_there_Å": "N 2.18, N 2.23, N 2.24, N 2.36, N 2.39, N 2.59, N 3.02", "guest_moves_Å": 2.9, "film's_largest_move_Å": 1.3, "lesser_sites_passed": 2}, {"top_eV": 4.05, "neighbours_at_the_top_Å": "N 2.18, N 2.19, N 2.29, N 2.41, N 2.49, N 2.55, N 2.81", "next_site_eV": 3.43, "neighbours_there_Å": "N 2.19, N 2.20, N 2.31, N 2.36, N 2.49, N 2.65, N 2.79", "guest_moves_Å": 0.5, "film's_largest_move_Å": 1.1}, {"top_eV": 4.35, "neighbours_at_the_top_Å": "N 2.15, N 2.18, N 2.41, N 2.43, N 2.59, N 2.64, N 3.00", "next_site_eV": 2.82, "neighbours_there_Å": "N 2.21, N 2.21, N 2.36, N 2.42, N 2.43, N 2.77, N 2.98, N 3.16", "guest_moves_Å": 3.2, "film's_largest_move_Å": 0.9}, {"top_eV": 4.3, "neighbours_at_the_top_Å": "N 2.18, N 2.30, N 2.37, N 2.48, N 2.49, N 2.56, N 2.65", "next_site_eV": 0.56, "neighbours_there_Å": "N 2.18, N 2.26, N 2.30, N 2.31, N 2.45, N 2.64, N 3.02", "guest_moves_Å": 3.1, "film's_largest_move_Å": 1.8, "lesser_sites_passed": 2}, {"top_eV": 3.88, "neighbours_at_the_top_Å": "N 2.26, N 2.26, N 2.27, N 2.34, N 2.45, N 2.65, N 2.81", "next_site_eV": 2.65, "neighbours_there_Å": "N 2.24, N 2.29, N 2.30, N 2.35, N 2.44, N 2.69, N 2.86", "guest_moves_Å": 0.3, "film's_largest_move_Å": 2.5}, {"top_eV": 3.63, "top_is": "a site with next to no barrier beside it", "neighbours_at_the_top_Å": "N 2.25, N 2.34, N 2.39, N 2.41, N 2.54, N 2.75, N 2.96", "next_site_eV": 3.63, "neighbours_there_Å": "N 2.25, N 2.34, N 2.39, N 2.41, N 2.54, N 2.75, N 2.96", "guest_moves_Å": 2.2, "film's_largest_move_Å": 0.9, "lesser_sites_passed": 1}], "film's_bonds_changed_at_the_end": {"broken": {"Ta–N": 15}, "made": {"Ta–N": 8}}, "lasting_change_in_the_film_eV": 2.82}}}, "doubts": ["Some of these results are doubtful; see the notes after them."], "notes_on_the_results": {"doubts": ["In cell 1 the guest leaves the film damaged, so a lower way probably exists, which may be a collective one.", "In cell 2 the guest leaves the film damaged, so a lower way probably exists, which may be a collective one."]}, "run_times": ["further relaxations at one charge, in r²SCAN at the searches' cutoff, in our DFT code, 2 runs (113 atoms): 1,205 to 5,931 s each on 8 vCPUs (AMD EPYC, Intel Xeon).", "a stretch of the search for hops, in r²SCAN at the searches' cutoff, in our DFT code, 6 runs (113 atoms): 1,585 to 7,561 s each on 16 vCPUs (AMD EPYC, AMD EPYC 9755, Intel Xeon).", "searches for saddles and their ends with a learned potential, and not DFT, 4 runs (113 atoms): 442 to 1,083 s each on one shared H100.", "saddles from proposed paths, in r²SCAN at the searches' cutoff, in our DFT code, 2 runs (113 atoms): 5,861 to 8,696 s each on 8 vCPUs (AMD EPYC).", "bands that could complete a lower chain, in r²SCAN at the searches' cutoff, in our DFT code, 3 runs (113 atoms): 38 to 55 s each on one H100.", "a stretch of the search for hops, in r²SCAN at the searches' cutoff, in our DFT code, 3 runs (113 atoms): 459 to 686 s each on one H100.", "single points in r²SCAN, with the search for lower states, in our DFT code, 8 runs (112 to 113 atoms): 362 to 1,316 s each on 8 vCPUs (AMD EPYC, AMD EPYC 9755, Intel Xeon, Intel Xeon 6975P-C).", "single points in r²SCAN, then r²SCAN+rVV10, then PBEsol, with the search for lower states, in our DFT code, 6 runs (113 atoms): 174 to 579 s each on 8 vCPUs (AMD EPYC, AMD EPYC 9755, Intel Xeon, Intel Xeon 6975P-C).", "single points in HSE06, then DD-PBE0, with the search for lower states, in our DFT code, 6 runs (113 atoms): 18 to 27 s each on one H100.", "relaxations of the film with the guest taken out, in r²SCAN at the searches' cutoff, in our DFT code, 2 runs (112 atoms): 254 to 609 s each on 4 vCPUs (AMD EPYC)."]}